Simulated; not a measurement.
{"formula": "Tl2CuAuCl6", "space_group": "I4/mmm", "property": "effective masses", "method": {"name": "r²SCAN+rVV10 without spin–orbit coupling or phonons, as the bare bands' conductivity masses, averaged over each edge's carriers at 300 K", "program": "The DFT code and BoltzTraP2 26.3.1", "known_error": "Our tests don't cover masses that fail their checks, or that are from a gap under 0.1 eV."}, "notes": ["Values are capped at 50 mₑ. A heavier mass is only rough, and the interpolation's noise can make it far too light.", "The remaining notes are on the crystal's structure and ground state.", "r²SCAN binds monovalent Cu in halides too weakly against divalent Cu and the metal, by 0.3 to 0.5 eV for each Cu atom in our tests against measurement. So it makes the real CuCl, CuBr and CuI unstable, and halides with less Cu too stable.", "The ground state's two gaps alone don't show whether spin–orbit coupling has inverted the bands.", "r²SCAN+rVV10 puts Cu's and Ag's filled d levels too high, so such a compound's gap is typically 1 to 2 eV too narrow, and can close."], "caution": "Some of these results are doubtful; see the notes after them.", "values": {"electron_mass_mₑ": null, "hole_mass_mₑ": null}, "structure": {"cell": {"a": 6.913, "c": 10.37}, "sites": [["Tl", "4d", 0, 0.5, 0.25], ["Cu", "2a", 0, 0, 0], ["Au", "2b", 0, 0, 0.5], ["Cl", "4e", 0, 0, 0.2124], ["Cl", "8h", 0.2589, 0.2589, 0]], "relaxed_in": "r²SCAN+rVV10", "starting_structure": "a calculated one from the Alexandria database"}, "ground_state": {"method": "r²SCAN+rVV10", "program": "dft", "energy_above_hull_meV_per_atom": 6, "magnetic_order": "none"}, "notes_on_the_results": {"notes": ["Carrier masses, by BoltzTraP2 on the DFT code's bands in r²SCAN+rVV10 without spin–orbit coupling, whose gap is 0.06 eV. They are averaged over the carriers in all of a band edge's valleys at 300 K, with one relaxation time. Below, k is in the reciprocal axes of the conventional cell. The figures in these notes are only a guide, and aren't given as values.", "Electrons, whose edge lies at a point near k = (0.5, 0, 0): 0.13 mₑ in the ab plane and 74 along c, with a harmonic mean of 0.20. Their density-of-states mass, with all bands and valleys, is 1.51 mₑ. At the edge's own wavevector, the next band lies 3.81 eV higher. Among the states within 0.1 eV of the edge, that vertical distance falls to about 3.38 eV.", "Holes, whose edge lies at a point near k = (0.3, 0, 0.01): 0.29 mₑ in the ab plane and 0.56 along c, with a harmonic mean of 0.35. Their density-of-states mass, with all bands and valleys, is 1.12 mₑ. At the edge's own wavevector, the next band lies 1.38 eV lower. Among the states within 0.1 eV of the edge, that vertical distance falls to about 0.98 eV.", "With a gap under 0.1 eV the masses are unsure, since a slight error in the levels could close it, or change a light mass greatly."]}, "run_times": {"this_property": ["r²SCAN+rVV10 single point with band energies, 2 runs (10 atoms, 5×5×5 k-mesh): 10 s (bands at 1 k-point) and 18 s (bands at 27 k-points) on 4 vCPUs (Intel Xeon).", "r²SCAN+rVV10 single point with band energies, 5 runs (10 atoms, 5×5×5 k-mesh): from 6 s (bands at 255 k-points) to 33 s (bands at 320 k-points) on 16 vCPUs, summing to 79 s.", "BoltzTraP2, band interpolation and Boltzmann transport (10 atoms, 2 bands, 644 irreducible k-points): 13 s on 4 vCPUs (AMD EPYC).", "Together these used 24 vCPU-minutes."]}}